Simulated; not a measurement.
{"formula": "CaVO3", "space_group": "Pnma", "property": "a calculation that gave no result", "of": {"calculation": "a search for hops in a learned potential", "settings": {"ion": "O", "by": "interstitial"}}, "method": {"name": "a search for hops in a learned potential, for the crystal as relaxed in r²SCAN+U (U = 1 eV on V)", "program": "UPET 0.3.1, and the DFT code"}, "notes": ["The remaining notes are on the crystal's structure and ground state.", "r²SCAN+U can choose the wrong magnetic order, or give one to a crystal that really has none.", "A U can give moments to a compound with one d electron that really has none, as it does the metal SrVO₃, and VO₂, whose ions really pair."], "structure": {"cell": {"a": 5.302, "b": 7.669, "c": 5.296}, "sites": [["Ca", "4c", 0.036, 0.25, 0.4961], ["V", "4a", 0, 0, 0], ["O", "4c", 0.4851, 0.25, 0.5677], ["O", "8d", 0.2183, 0.5343, 0.7011]], "relaxed_in": "r²SCAN+U (U = 1 eV on V)", "starting_structure": "a calculated one from the Materials Project"}, "ground_state": {"method": "r²SCAN+U", "program": "dft", "energy_above_hull_meV_per_atom": 0, "magnetic_order": "antiferromagnetic"}, "notes_on_the_results": {"notes": ["No barrier is given for interstitial O, since the search in the learned potential failed to reach the saddle of a hop that may decide the barrier. So DFT had no sound path to calculate. The search ran in the learned potential PET-OMat, in a supercell of 80 atoms that repeats every 10.6 Å, with the crystal's lattice held. The interstitial and its saddles were then relaxed again in a cell of 320 atoms (15.0 Å), whose energies are given. The potential has no notion of charge. The interstitial can rest in several forms. The lowest turned up only along one of the paths, and is a pair of O atoms 2.09 Å apart that share one O1 site. Form A, which is 0.21 eV higher, is at (0.13, 0.69, 0.18), with 1 V at 1.93 Å and 1 O at 1.45 Å. Form B, which is 0.23 eV higher, is at (0.10, 0.20, 0.84), with 1 V at 1.92 Å and 1 O at 1.44 Å. Form C, which is 0.37 eV higher, is at (0.10, 0.25, 0.00), with 2 V at 1.98 to 2.16 Å and 1 O at 1.46 Å. Form D, which is 0.36 eV higher, is at (0.22, 0.15, 0.15), with 1 V at 1.90 Å and 1 O at 1.44 Å. Energies are counted from the interstitial's lowest form. The interstitial's lowest hops are one from form A to form B, in which 2 atoms move together, by 0.97 and 0.88 Å, with its saddle at 0.49 eV; another from form A to form B, in which 2 atoms move together, by 0.97 and 0.88 Å, at 0.50 eV; one from form B to form D, in which 2 atoms move together, by 2.75 and 0.88 Å, at 0.67 eV; one from form A to form D, in which 2 atoms move together, by 2.63 and 0.97 Å, at 0.75 eV; one from form B to form C, of 0.88 Å, at 0.77 eV. Of 34 candidate hops, 18 were followed to a saddle. The search dropped 8 of the 34 beforehand, for lying over about 5 eV halfway or for sliding to another resting place. As the potential relaxes them, without DFT, the hops that it followed to a saddle cross the crystal along b at 0.75 eV, which is at best an upper limit. That figure doesn't count as a value. Halfway along, and roughly relaxed by the potential in the smaller cell, 2 hops whose saddles weren't reached lie at 0.23 eV (though its saddle is probably over 0.42) and 0.89 eV. The search broke down there, so that is no result. Their bands had their highest images at 1.16 eV and 28.44 eV when given up, which is no result either. Every barrier, place, length and energy here, but the perfect crystal's, comes from structures that the learned potential relaxed and DFT didn't. Fixed settings of the search for hops, unless a run says otherwise: BFGS relaxes the defect's forms to 0.015 eV/Å or for 150 steps, whichever comes first. Each hop is first relaxed halfway along, in up to 5 of the roomiest ways past the atoms in between. Only hops that may bear on a barrier, and a few more, get a band, by one of those ways. Another way gets one only if its middle lies below that band's top, so a lower way can be missed. A band starts with 5 to 9 images between its ends, and has springs of 1 eV/Å² and the improved tangent. FIRE moves it to 0.3 eV/Å or for 25 steps, and then, with its top image climbing and looser limits for the others, to 0.04 eV/Å or for 80 steps. A band that passes a resting place is split there. A top image that hasn't settled is then moved on its own, by BFGS. A hop is given up if its ends relax to other places, if over 0.12 eV/Å is left on its top image, or if an atom jumps over 2.2 Å between images. In a larger cell BFGS relaxes each form and saddle to 0.01 eV/Å or for 110 steps, with a saddle kept from moving along its unstable mode, or along its band if none is found. It counts as lost there if its fastest atom's distance to one of its 4 nearest neighbours changes by over 0.3 Å. Any band still running 120 minutes into the search is stopped, and so is any relaxation at 180 minutes. Fixed settings of the denser bands in PET-OMat: up to 12 hops that still have no saddle, and may decide the easiest path or the barrier that was asked for, get such bands from two starts, and keep the lower. Those have 7 to 35 images between their ends, whatever number the run has set, and springs of 5 eV/Å². FIRE moves them whole for up to 250 steps, and only then do their top images climb, by BFGS. They are given up 220 minutes into the search, and in this potential the search's other two limits on time are 180 minutes longer than usual. Within one search, any second potential only recalculates the energies, with no atom moved, and its figures aren't given here."]}, "run_times": {"this_calculation": ["The learned potential PET-OMat, relaxations and nudged elastic bands for an interstitial's hops, then single points of the smaller cell in MACE-MPA-0 (81 atoms, at least 18 paths, minima and saddles relaxed again with 321 atoms): 3.9 h on 16 vCPUs (Intel Xeon)."]}}